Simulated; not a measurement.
{"formula": "Cs3Pu3SnS8", "space_group": "R-3m", "property": "band gap", "method": {"name": "HSE06, without phonons or spin–orbit coupling", "program": "dft", "known_error": "We have no test on such magnets, and in our tests on four magnetic dioxides of actinides HSE06 missed the measured gap by 0.3 eV on average."}, "notes": ["HSE06 with spin–orbit coupling isn't set up here for magnets.", "Spin–orbit coupling, which is left out, splits a partly filled f shell, and may change this gap markedly.", "The remaining notes are on the crystal's structure and ground state.", "A partly filled 5f shell has several states in r²SCAN, and a calculation can end in one that is up to 0.1 eV per atom above the lowest, with another gap and another ranking of the magnetic orders.", "r²SCAN puts the filled 5f levels of plutonium too high and the empty ones too low, which can close a gap, and then makes its magnetic order unreliable.", "r²SCAN+rVV10 can give a metal moments that are too large, or that the real one lacks, and can choose the wrong order."], "caution": "The crystal's structure or ground state is in some doubt; see the notes after the results.", "structure": {"cell": {"a": 8.135, "c": 24.352}, "sites": [["Cs", "9d", 0.5, 0, 0.5], ["Pu", "9e", 0.5, 0, 0], ["Sn", "3a", 0, 0, 0], ["S", "6c", 0, 0, 0.2721], ["S", "18h", 0.1739, 0.8261, 0.6083]], "relaxed_in": "r²SCAN+rVV10", "starting_structure": "a calculated one from the Alexandria database"}, "values": {"band_gap_eV": 0.24, "gap_type": "direct", "valence_top_at": "Γ", "conduction_bottom_at": "Γ", "least_direct_gap_eV": 0.24, "band_gap_with_spin_orbit_eV": null}, "ground_state": {"method": "r²SCAN+rVV10", "program": "dft", "energy_above_hull_meV_per_atom": 46, "band_gap_eV": 0.0, "band_gap_with_spin_orbit_eV": 0.0, "magnetic_order": "ferromagnetic", "kind_of_order_is_decided_in_this_method": false}, "notes_on_the_results": {"notes": ["Both edges belong to the majority spin.", "The remaining notes are on the crystal's structure and ground state.", "The ground state's moments on plutonium are the spins alone, without the orbital moments that spin–orbit coupling brings. The real moments on plutonium, and their order, may be quite different, or they may vanish.", "The magnetic order is undecided, since the lowest states are too close to rank with confidence."]}, "run_times": {"this_property": ["HSE06 single point with band energies, 3 runs (15 atoms, 50 k-points, spin-polarised): from 14 min (bands at 3 k-points) to 17 min (bands at 6 k-points) on 16 vCPUs (Intel Xeon), summing to 46 min.", "HSE06 single point with band energies (15 atoms, 50 k-points, bands at 6 k-points, spin-polarised): 35 min on 32 vCPUs (AMD EPYC).", "PBEsol+U single point, 2 runs (15 atoms, 9 k-points, spin-polarised): 16 to 47 s each on 4 vCPUs (Intel Xeon).", "PBEsol+U search for the lowest filling of the orbitals (15 atoms, 9 k-points, spin-polarised, light settings): 6.1 min on 4 vCPUs (Intel Xeon).", "Together these used 31 vCPU-hours."]}}